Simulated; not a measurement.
{"series": "Ions by the loss of H from RuH₃₋ₙFₙ, in the gas", "what_changes": "the number of H ligands that F replaces, n", "about": "These values are gathered from the members' own records, and the series may have further members that aren't given here. A pair of members is compared in the methods that have both. The methods disagree on it if two put it in opposite orders, each by more than any stated margin, and it's otherwise too close to tell if one is within that margin. Signs are counted likewise. A percentage is null where the mean size is within the margin. Agreement between methods doesn't show that they're right.", "quantities": [{"quantity": "the threshold at 0 K of dissociative attachment, with the electron on what is lost, in eV", "methods_and_checks": ["A threshold is the least energy that an electron has to bring for the parts at rest, with no barrier or resonance calculated, and a negative one means that the step gives out energy. Single points in PySCF, in a triple-zeta basis with diffuse functions (quadruple zeta for CCSD(T)), on ωB97X-D3(BJ) structures, with a shared spin–orbit shift and, unless the value is vertical, zero-point energy. A member may never have been made. Each ion has the lowest form that any start reached. Other isomers weren't searched for, and may lie lower. Thresholds of attachment aren't checked against measurements."], "members": [{"member": "e⁻ + RuH3 → RuH2 + H⁻", "ωB97M-V": 1.74, "PBE0-D3(BJ)": 1.84, "r²SCAN-D4": 1.95, "B2GP-PLYP-D3(BJ)": 1.95, "CCSD(T)": 1.85}, {"member": "e⁻ + RuH2F → RuHF + H⁻", "note": "The methods disagree on the spin of RuH2F: in CCSD(T) the quartet, at the anion's structure, is 0.06 eV below the relaxed doublet that is given, in electronic energy. One start of RuH2F rearranged or fell apart, and ended 0.3 eV lower in the search's def2-SVP. The values are for the intact form. The triplet of RuHF lies too close to its quintet to be sure of its spin.", "ωB97M-V": 1.69, "PBE0-D3(BJ)": 1.68, "r²SCAN-D4": 1.79, "B2GP-PLYP-D3(BJ)": 1.75, "CCSD(T)": 1.57}, {"member": "e⁻ + RuHF2 → RuF2 + H⁻", "ωB97M-V": 1.55, "PBE0-D3(BJ)": 1.69, "r²SCAN-D4": 1.8, "B2GP-PLYP-D3(BJ)": 1.71, "CCSD(T)": 1.59}], "agreement": {"margin": 0.05, "all methods": {"on_each_member's_sign": {"agree": 3, "disagree": 0}, "on_each_pair's_order": {"agree": 1, "disagree": 0, "too_close_to_tell": 2}}, "PBE0-D3(BJ) against ωB97M-V": {"on_each_member's_sign": {"agree": 3, "disagree": 0}, "on_each_pair's_order": {"agree": 1, "disagree": 0, "too_close_to_tell": 2}, "mean_difference": 0.0767, "mean_absolute_difference_as_percent_of_the_mean_size": 5.0, "mean_absolute_difference_in_changes_between_members_as_percent_of_their_mean_size": 78.9}, "r²SCAN-D4 against ωB97M-V": {"on_each_member's_sign": {"agree": 3, "disagree": 0}, "on_each_pair's_order": {"agree": 1, "disagree": 0, "too_close_to_tell": 2}, "mean_difference": 0.187, "mean_absolute_difference_as_percent_of_the_mean_size": 11.2, "mean_absolute_difference_in_changes_between_members_as_percent_of_their_mean_size": 78.9}, "B2GP-PLYP-D3(BJ) against ωB97M-V": {"on_each_member's_sign": {"agree": 3, "disagree": 0}, "on_each_pair's_order": {"agree": 1, "disagree": 0, "too_close_to_tell": 2}, "mean_difference": 0.143, "mean_absolute_difference_as_percent_of_the_mean_size": 8.6, "mean_absolute_difference_in_changes_between_members_as_percent_of_their_mean_size": 78.9}, "CCSD(T) against ωB97M-V": {"on_each_member's_sign": {"agree": 3, "disagree": 0}, "on_each_pair's_order": {"agree": 1, "disagree": 0, "too_close_to_tell": 2}, "mean_difference": 0.01, "mean_absolute_difference_as_percent_of_the_mean_size": 5.4, "mean_absolute_difference_in_changes_between_members_as_percent_of_their_mean_size": 121.1}}}, {"quantity": "the threshold at 0 K of dissociative ionisation, in eV", "methods_and_checks": ["A threshold is the least energy that an electron has to bring for the parts at rest, with no barrier or resonance calculated, and a negative one means that the step gives out energy. Single points in PySCF, in a triple-zeta basis with diffuse functions (quadruple zeta for CCSD(T)), on ωB97X-D3(BJ) structures, with a shared spin–orbit shift and, unless the value is vertical, zero-point energy. A member may never have been made. Each ion has the lowest form that any start reached. Other isomers weren't searched for, and may lie lower. The check that follows covers only the members that are marked as within it. On 16 measured thresholds of dissociative ionisation (of halomethanes, three hydrides and three carbonyls), ωB97M-V is off by a mean of 0.25 eV (2.1%), which passes the limit of 3% that was set beforehand, as do its trends."], "members": [{"member": "e⁻ + RuH3 → RuH2⁺ (rearranged) + H + 2 e⁻", "note": "RuH2⁺ has 1 new H–H contact at a bonding distance (0.82 Å). So this value isn't comparable with an intact ion's.", "ωB97M-V": 9.82, "PBE0-D3(BJ)": 9.87, "r²SCAN-D4": 10.31, "B2GP-PLYP-D3(BJ)": 9.8, "CCSD(T)": 9.99}, {"member": "e⁻ + RuH2F → RuHF⁺ + H + 2 e⁻", "note": "The methods disagree on the spin of RuH2F: in CCSD(T) the quartet, at the anion's structure, is 0.06 eV below the relaxed doublet that is given, in electronic energy. One start of RuH2F rearranged or fell apart, and ended 0.3 eV lower in the search's def2-SVP. The values are for the intact form.", "ωB97M-V": 11.34, "PBE0-D3(BJ)": 11.17, "r²SCAN-D4": 11.29, "B2GP-PLYP-D3(BJ)": 11.2, "CCSD(T)": 11.27}, {"member": "e⁻ + RuHF2 → RuF2⁺ + H + 2 e⁻", "ωB97M-V": 12.6, "PBE0-D3(BJ)": 12.58, "r²SCAN-D4": 12.69, "B2GP-PLYP-D3(BJ)": 12.62, "CCSD(T)": 12.8}], "agreement": {"margin": 0.05, "all methods": {"on_each_member's_sign": {"agree": 3, "disagree": 0}, "on_each_pair's_order": {"agree": 3, "disagree": 0}}, "PBE0-D3(BJ) against ωB97M-V": {"on_each_member's_sign": {"agree": 3, "disagree": 0}, "on_each_pair's_order": {"agree": 3, "disagree": 0}, "mean_difference": -0.0467, "mean_absolute_difference_as_percent_of_the_mean_size": 0.7, "mean_absolute_difference_in_changes_between_members_as_percent_of_their_mean_size": 7.9}, "r²SCAN-D4 against ωB97M-V": {"on_each_member's_sign": {"agree": 3, "disagree": 0}, "on_each_pair's_order": {"agree": 3, "disagree": 0}, "mean_difference": 0.177, "mean_absolute_difference_as_percent_of_the_mean_size": 1.9, "mean_absolute_difference_in_changes_between_members_as_percent_of_their_mean_size": 19.4}, "B2GP-PLYP-D3(BJ) against ωB97M-V": {"on_each_member's_sign": {"agree": 3, "disagree": 0}, "on_each_pair's_order": {"agree": 3, "disagree": 0}, "mean_difference": -0.0467, "mean_absolute_difference_as_percent_of_the_mean_size": 0.5, "mean_absolute_difference_in_changes_between_members_as_percent_of_their_mean_size": 5.8}, "CCSD(T) against ωB97M-V": {"on_each_member's_sign": {"agree": 3, "disagree": 0}, "on_each_pair's_order": {"agree": 3, "disagree": 0}, "mean_difference": 0.1, "mean_absolute_difference_as_percent_of_the_mean_size": 1.3, "mean_absolute_difference_in_changes_between_members_as_percent_of_their_mean_size": 9.7}}}, {"quantity": "the threshold at 0 K of dissociative attachment, with the electron on what remains, in eV", "methods_and_checks": ["A threshold is the least energy that an electron has to bring for the parts at rest, with no barrier or resonance calculated, and a negative one means that the step gives out energy. Single points in PySCF, in a triple-zeta basis with diffuse functions (quadruple zeta for CCSD(T)), on ωB97X-D3(BJ) structures, with a shared spin–orbit shift and, unless the value is vertical, zero-point energy. A member may never have been made. Each ion has the lowest form that any start reached. Other isomers weren't searched for, and may lie lower. Thresholds of attachment aren't checked against measurements."], "members": [{"member": "e⁻ + RuH3 → RuH2⁻ + H", "ωB97M-V": 1.45, "PBE0-D3(BJ)": 1.55, "r²SCAN-D4": 1.77, "B2GP-PLYP-D3(BJ)": 1.47, "CCSD(T)": 1.5}, {"member": "e⁻ + RuH2F → RuHF⁻ + H", "note": "The methods disagree on the spin of RuH2F: in CCSD(T) the quartet, at the anion's structure, is 0.06 eV below the relaxed doublet that is given, in electronic energy. One start of RuH2F rearranged or fell apart, and ended 0.3 eV lower in the search's def2-SVP. The values are for the intact form.", "ωB97M-V": 0.48, "PBE0-D3(BJ)": 0.51, "r²SCAN-D4": 0.69, "B2GP-PLYP-D3(BJ)": 0.33, "CCSD(T)": 0.38}, {"member": "e⁻ + RuHF2 → RuF2⁻ + H", "ωB97M-V": 0.29, "PBE0-D3(BJ)": 0.45, "r²SCAN-D4": 0.6, "B2GP-PLYP-D3(BJ)": 0.22, "CCSD(T)": 0.3}], "agreement": {"margin": 0.05, "all methods": {"on_each_member's_sign": {"agree": 3, "disagree": 0}, "on_each_pair's_order": {"agree": 3, "disagree": 0}}, "PBE0-D3(BJ) against ωB97M-V": {"on_each_member's_sign": {"agree": 3, "disagree": 0}, "on_each_pair's_order": {"agree": 3, "disagree": 0}, "mean_difference": 0.0967, "mean_absolute_difference_as_percent_of_the_mean_size": 13.1, "mean_absolute_difference_in_changes_between_members_as_percent_of_their_mean_size": 11.2}, "r²SCAN-D4 against ωB97M-V": {"on_each_member's_sign": {"agree": 3, "disagree": 0}, "on_each_pair's_order": {"agree": 3, "disagree": 0}, "mean_difference": 0.28, "mean_absolute_difference_as_percent_of_the_mean_size": 37.8, "mean_absolute_difference_in_changes_between_members_as_percent_of_their_mean_size": 9.5}, "B2GP-PLYP-D3(BJ) against ωB97M-V": {"on_each_member's_sign": {"agree": 3, "disagree": 0}, "on_each_pair's_order": {"agree": 3, "disagree": 0}, "mean_difference": -0.0667, "mean_absolute_difference_as_percent_of_the_mean_size": 10.8, "mean_absolute_difference_in_changes_between_members_as_percent_of_their_mean_size": 14.7}, "CCSD(T) against ωB97M-V": {"on_each_member's_sign": {"agree": 3, "disagree": 0}, "on_each_pair's_order": {"agree": 3, "disagree": 0}, "mean_difference": -0.0133, "mean_absolute_difference_as_percent_of_the_mean_size": 7.2, "mean_absolute_difference_in_changes_between_members_as_percent_of_their_mean_size": 12.9}}}]}